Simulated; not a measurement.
{"formula": "Rb2SnBr2F4", "space_group": "I4/mmm", "property": "refractive index and optical absorption", "method": {"name": "r²SCAN+rVV10 by independent particles, moved to HSE06's gap, without excitons, local fields, phonons or spin–orbit coupling", "program": "dft", "known_error": "In our tests on 54 crystals with direct gaps over 1.2 eV, it missed the refractive index measured below the gap by 3% on average, while Abbe numbers were about a quarter too high, and absorption near the edge was often only half the measured."}, "notes": ["The onsets rest on HSE06's gap, which is too narrow in such halides, and leave out excitons, which lower a real edge and so take back part of that error. In our tests on five, that gap lay from 1.5 eV under the measured edge of absorption to 0.3 above it.", "The remaining notes are on the crystal's structure and ground state.", "The gap of a halide in r²SCAN+rVV10 is typically 25 to 35% too narrow, by our tests.", "With spin–orbit coupling a gap in r²SCAN+rVV10 is usually too narrow, so it needn't be nearer the real one than the gap without."], "caution": "Some of these results are doubtful; see the notes after them.", "structure": {"cell": {"a": 6.877, "c": 8.61}, "sites": [["Rb", "4d", 0, 0.5, 0.25], ["Sn", "2a", 0, 0, 0], ["Br", "4e", 0, 0, 0.2969], ["F", "8h", 0.2043, 0.2043, 0]], "relaxed_in": "r²SCAN+rVV10", "starting_structure": "a calculated one from the Alexandria database"}, "values": {"refractive_index_at_long_wavelengths": 1.62, "electronic_permittivity": 2.63, "refractive_index_at_589_nm": 1.64, "refractive_index_at_589_nm_by_polarisation": {"across c": 1.6, "along c": 1.73}, "birefringence_at_long_wavelengths": 0.115, "birefringence_at_589_nm": 0.13, "abbe_number": 43, "onset_of_direct_absorption_at_1_per_μm_eV": 5.23, "onset_above_band_gap_eV": 0.3, "onset_of_direct_absorption_at_10_per_μm_eV": 5.76, "direct_absorption_at_589_nm_per_μm": 0, "efficiency_of_an_ideal_solar_cell_0.5_μm_thick_by_direct_absorption_percent": 0.0}, "ground_state": {"method": "r²SCAN+rVV10", "program": "dft", "energy_above_hull_meV_per_atom": 59, "magnetic_order": "none"}, "notes_on_the_results": {"notes": ["Every transition is moved up by 0.84 eV, which makes the least direct gap 4.93 eV, as in HSE06. That is also its band gap.", "The transition across r²SCAN+rVV10's least direct gap, at Γ, is forbidden or nearly so: its Kane energy 2|p|²/m is under 0.01 eV. The first transition at that point whose mean Kane energy is 1 eV or more lies 0.24 eV higher.", "Some polarisation reaches 1 per μm at 5.20 eV, and at 5.40 eV all of them do, a spread of 0.19 eV. By axis, it is first reached at 5.20 eV across c and 5.40 eV along c.", "Up to 12 eV, the mean ε₂, smoothed by 0.1 eV, has peaks of 1.8 at 6.5 eV, 0.65 at 7.7 eV and 4.2 at 10.3 eV.", "Spin–orbit coupling, which is left out, narrows the least direct gap by 0.14 eV, and may move the onsets by as much."]}, "run_times": {"this_property": ["HSE06 single point with band energies (9 atoms, 3×3×3 k-mesh, bands at 5 k-points): 9 s on 16 vCPUs (Intel Xeon).", "r²SCAN+rVV10 single point with independent-particle optics (9 atoms, 5×5×5 k-mesh, 76 bands, k·p interpolation between the k-points): 45 s on 4 vCPUs (Intel Xeon).", "r²SCAN+rVV10 single point with independent-particle optics (9 atoms, 5×5×5 k-mesh, 1 k-point for the optics, 20 empty bands): 24 s on 4 vCPUs (Intel Xeon).", "Together these used 7.0 vCPU-minutes."]}}